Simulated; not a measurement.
{"formula": "Y4AgC2", "space_group": "Cmcm", "property": "electric field gradients and quadrupole couplings", "method": {"name": "r²SCAN", "program": "dft", "known_error": "In our tests on 74 crystals, none a known magnet or with a U, 83 quadrupole couplings lay typically 10% from the measured ones, but small ones can be far off, and in four salts with nearly degenerate d orbitals Fe's Mössbauer splittings were mostly 1.6 to 3 times too large."}, "notes": ["The gradients are for atoms at rest. Vzz is the tensor's principal value of largest size. A site's number counts its element's sites in the structure's order.", "The gradients are those of the magnetic state, whose order, uneven filling of the orbitals or slight distortion can give a site a gradient or an asymmetry that the structure's symmetry forbids. Where it makes a site's atoms differ, the largest is given."], "caution": "Some of these results are doubtful; see the notes after them.", "values": {"sites": {"Y1": {"Vzz_1e21_V_per_m2": 17.2, "asymmetry": 0.08}, "Y2": {"Vzz_1e21_V_per_m2": -16.2, "asymmetry": 0.21}, "Y3": {"Vzz_1e21_V_per_m2": -2.25, "asymmetry": 0.81}, "Ag": {"Vzz_1e21_V_per_m2": -4.3, "asymmetry": 0.71, "Vzz_axis": "along c"}, "C": {"Vzz_1e21_V_per_m2": -0.41, "asymmetry": 0.46}}}, "structure": {"cell": {"a": 3.701, "b": 12.258, "c": 13.084}, "sites": [["Y", "4a", 0, 0, 0], ["Y", "4c", 0, 0.4244, 0.25], ["Y", "8f", 0, 0.2624, 0.6028], ["Ag", "4c", 0, 0.1138, 0.25], ["C", "8f", 0, 0.3644, 0.0619]], "relaxed_in": "r²SCAN", "starting_structure": "a calculated one from the Alexandria database"}, "ground_state": {"method": "r²SCAN", "program": "dft", "energy_above_hull_meV_per_atom": 76, "magnetic_order": "ferromagnetic", "kind_of_order_is_decided_in_this_method": false}, "notes_on_the_results": {"notes": ["By Löwdin's projections, Ag's d orbitals hold 9.74 electrons, and dxy + dx²−y² − (dxz + dyz)/2 − dz² is −0.01, with z along the axis of Vzz. These counts move charge from anions to cations, so they compare only between sites with like neighbours, and to about 0.03 electron. A positive imbalance makes Vzz more positive, but uneven p orbitals, which aren't counted, often outweigh it.", "At Y1, Y2, Y3 and C, a coarser mesh of k-points may change the gradient by up to a quarter, or by 0.04 × 10²¹ V/m² where it is small.", "Where the asymmetry is near 1, Vzz's sign and axis say little.", "The remaining notes are on the crystal's structure and ground state.", "The magnetic order is undecided, since a rougher run with opposed spins, which are slight within the atomic spheres, ended near or below parallel spins and wasn't followed up. DFT often gives a metal weak moments that the real one lacks, so this one's may not be real."]}, "run_times": {"this_property": ["r²SCAN single point with electric field gradients, 2 runs (14 atoms, spin-polarised): 42 s (324 k-points) and 90 s (648 k-points) on 16 vCPUs (AMD EPYC).", "r²SCAN single point (14 atoms, 324 k-points, spin-polarised): 63 s on 16 vCPUs (AMD EPYC).", "Together these used 52 vCPU-minutes."]}}